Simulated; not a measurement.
{"formula": "RuSeS", "space_group": "Pmn2_1", "property": "infrared spectrum", "method": {"name": "r²SCAN, from the harmonic vibrations at Γ and the Born charges", "program": "dft", "known_error": "In our tests of r²SCAN on 200 measured infrared and Raman lines of 41 crystals, half of the frequencies were within 1.6% and nine in ten within 7%, soft ones worst, but no intensity was compared with a measurement."}, "notes": ["By symmetry, the optical modes are 3A2, seen in Raman spectra alone; and 5A1 + 2B1 + 5B2, seen in both Raman and infrared spectra.", "Only a few kinds of bond are examined in naming a mode's motion, so it may also stretch others.", "The lines are at their harmonic, transverse frequencies. Stability away from Γ wasn't calculated. Intensities are areas, averaged over directions and for a mole of the formula as it's written. A relative one has the largest as 100, and is null where symmetry forbids the line. Brackets give the direction of the field that is absorbed. Only the main shares of the kinetic energy are given."], "caution": "Some of these results are doubtful; see the notes after them.", "structure": {"cell": {"a": 3.67, "b": 4.741, "c": 5.819}, "sites": [["Ru", "2a", 0, 0.2365, 0], ["Se", "2a", 0, 0.4542, 0.3801], ["S", "2a", 0, 0.0464, 0.6253]], "relaxed_in": "r²SCAN", "starting_structure": "a calculated one from the Alexandria database"}, "values": {"infrared_active_lines": 12, "strongest_line_cm-1": 311, "its_intensity_km_per_mol": 202, "total_intensity_km_per_mol": 989, "highest_polar_longitudinal_frequency_cm-1": 398, "lines": [{"frequency_cm-1": 140, "symmetry": "A2", "relative_intensity": null, "raman_active": true, "kinetic_energy": "Ru 70%, Se 28%"}, {"frequency_cm-1": 174, "symmetry": "A1 (∥ c)", "relative_intensity": 3, "raman_active": true, "kinetic_energy": "Se 51%, Ru 45%"}, {"frequency_cm-1": 209, "symmetry": "B2 (∥ b)", "relative_intensity": 31, "raman_active": true, "kinetic_energy": "Ru 75%, Se 23%"}, {"frequency_cm-1": 214, "symmetry": "A1 (∥ c)", "relative_intensity": 27, "raman_active": true, "kinetic_energy": "Ru 55%, Se 44%"}, {"frequency_cm-1": 239, "symmetry": "B2 (∥ b)", "relative_intensity": 19, "raman_active": true, "kinetic_energy": "Se 69%, Ru 30%"}, {"frequency_cm-1": 239, "symmetry": "A2", "relative_intensity": null, "raman_active": true, "kinetic_energy": "Se 71%, Ru 24%"}, {"frequency_cm-1": 247, "symmetry": "B1 (∥ a)", "relative_intensity": 11, "raman_active": true, "kinetic_energy": "Se 60%, S 22%, Ru 18%"}, {"frequency_cm-1": 263, "symmetry": "A1 (∥ c)", "relative_intensity": 19, "raman_active": true, "kinetic_energy": "Se 59%, Ru 23%, S 19%"}, {"frequency_cm-1": 271, "symmetry": "B2 (∥ b)", "relative_intensity": 65, "raman_active": true, "kinetic_energy": "Se 56%, Ru 39%"}, {"frequency_cm-1": 311, "symmetry": "A1 (∥ c)", "relative_intensity": 100, "raman_active": true, "kinetic_energy": "S 77%", "motion": "stretches Se–S"}, {"frequency_cm-1": 323, "symmetry": "A2", "relative_intensity": null, "raman_active": true, "kinetic_energy": "S 93%", "motion": "stretches Ru–S"}, {"frequency_cm-1": 337, "symmetry": "B1 (∥ a)", "relative_intensity": 82, "raman_active": true, "kinetic_energy": "S 62%, Ru 35%", "motion": "stretches Ru–S"}, {"frequency_cm-1": 347, "symmetry": "B2 (∥ b)", "relative_intensity": 65, "raman_active": true, "kinetic_energy": "S 90%", "motion": "stretches Se–S"}, {"frequency_cm-1": 358, "symmetry": "A1 (∥ c)", "relative_intensity": 59, "raman_active": true, "kinetic_energy": "S 84%", "motion": "stretches Ru–S"}, {"frequency_cm-1": 396, "symmetry": "B2 (∥ b)", "relative_intensity": 11, "raman_active": true, "kinetic_energy": "S 88%", "motion": "stretches Ru–S"}]}, "ground_state": {"method": "r²SCAN", "program": "dft", "energy_above_hull_meV_per_atom": 44, "magnetic_order": "none"}, "notes_on_the_results": {"notes": ["The second strongest line, at 337 cm⁻¹, is 82% as strong as the strongest, so a small error could make them change places.", "The Born charges, as means over directions and each element's atoms, are −3.95 for Ru, 2.11 for Se and 1.83 for S. A line's dipole needn't follow from the mean Born charges, since their principal values run from −4.91 to −3.07 for Ru, from 1.63 to 2.99 for Se and from 1.34 to 2.71 for S.", "The remaining notes are on the crystal's structure and ground state.", "Another structure of this formula, one from the Materials Project in space group P2_13, lies 25 meV per atom below the crystal.", "At its size, the gap in r²SCAN is typically 20 to 40% too narrow, by our tests, and can be under half the real one."]}, "run_times": {"this_property": ["r²SCAN DFPT Γ-point phonons, permittivity and Born charges with their ground state (6 atoms, 224 k-points, further k-points of its own for the field's response): 46 s on 16 vCPUs (Intel Xeon)."]}}